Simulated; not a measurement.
{"formula": "MnInAlSe4", "space_group": "I-4", "property": "surface energy and band edges", "of": {"face": "(1 1 0)", "terminations": ["half a plane of AlSe2, with MnInSe2 at 2.06 Å beneath it as cut", "half a plane of AlSe2, with MnInSe2 at 2.06 Å beneath it as cut"]}, "method": {"name": "r²SCAN+rVV10 on a slab", "program": "dft"}, "notes": ["The cut leaves half of one plane on each side, and a face that ends in a whole plane can have very different values.", "The cut breaks 2.2 Al–Se (2.40 Å), 2.2 In–Se (2.60 Å) and 2.2 Mn–Se (2.53 Å) bonds per nm², for the two new faces together.", "The slab's two sides end in the same planes, but their atoms may lie differently, so its energy and stress are their means, and any pair of numbers has one for each.", "The slab is bare and stoichiometric. A learned potential (PET-OMat) chose its cut.", "The remaining notes are on the crystal's structure and ground state.", "Without a U, the gap in r²SCAN+rVV10 of a compound with moments on an open d shell can be several times too narrow.", "r²SCAN+rVV10 can choose the wrong magnetic order, or give one to a crystal that really has none."], "caution": "Some of these results are doubtful; see the notes after them.", "values": {"mean_surface_energy_J_per_m2": null, "ionisation_energy_eV": null, "electron_affinity_eV": null}, "structure": {"cell": {"a": 5.818, "c": 10.932}, "sites": [["Mn", "2a", 0, 0, 0], ["In", "2b", 0, 0, 0.5], ["Al", "2c", 0, 0.5, 0.25], ["Se", "8g", 0.2473, 0.2433, 0.1401]], "relaxed_in": "r²SCAN+rVV10", "starting_structure": "a calculated one, made by putting other elements into a structure from the Materials Project or the Crystallography Open Database and relaxing it with the learned potential PET-OMat", "slab": {"atoms": 70, "thickness_A": 20.6, "surface_cell": {"a": 6.84, "b": 13.5, "gamma": 76.9}}}, "ground_state": {"method": "r²SCAN+rVV10", "program": "dft", "energy_above_hull_meV_per_atom": 0, "magnetic_order": "antiferromagnetic"}, "notes_on_the_results": {"notes": ["As cut, the slab has an electric field inside, from a polar cut or from charge that passes between its sides, and it wasn't relaxed. Another termination of this face needn't have one. Such a field tilts a slab's levels, and makes its energy depend on its thickness. So its figures are unreliable, and none is given as a value."], "on_the_method": {"known_error": "None applies, since it gives no value."}}, "run_times": {"this_property": ["The learned potential PET-OMat, first guess at the structure, which DFT may not use (14 atoms): 13 s on 4 vCPUs (AMD EPYC).", "The learned potential PET-OMat, screening and relaxations of candidate slabs, 5 runs (at most 96 atoms): from 59 s (1 face) to 5.6 min (13 faces) on 16 vCPUs (AMD EPYC), summing to 11 min.", "r²SCAN+rVV10 single point, 27 runs (spin-polarised): from 11 s (14 atoms, 36 k-points) to 27 min (84 atoms, 30 k-points, cell with vacuum) on 16 vCPUs, summing to 3.0 h.", "r²SCAN+rVV10 single point (84 atoms, 36 k-points, spin-polarised, cell with vacuum): 12 min on 32 vCPUs (AMD EPYC).", "r²SCAN+rVV10 relaxation in a fixed cell, 2 runs (4 k-points, spin-polarised, cell with vacuum): 3.6 min (84 atoms, 7 steps) and 4.0 min (56 atoms, 8 steps) on 16 vCPUs (Intel Xeon).", "r²SCAN+rVV10 single point with band energies, 2 runs (spin-polarised): 16 s (14 atoms, 24 k-points, bands at 1 k-point) and 13 min (84 atoms, 9 k-points, bands at 14 k-points, cell with vacuum) on 16 vCPUs (Intel Xeon).", "HSE06 single point with band energies (14 atoms, 24 k-points, bands at 3 k-points, spin-polarised): 1.7 min on 16 vCPUs (Intel Xeon).", "HSE06 single point (56 atoms, 4 k-points, spin-polarised, cell with vacuum): 19 min on 16 vCPUs (Intel Xeon).", "Together these used 69 vCPU-hours.", "These runs were for 8 cuts of its faces together."]}}